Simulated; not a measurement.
{"formula": "GeAs2O4", "space_group": "P2_1/c", "property": "point defect", "of": {"defect": "Ge on As's site", "site": ["As", "4e", 0.2713, 0.5867, 0.7144]}, "method": {"name": "HSE06 supercell at one k-point, with the atoms held where r²SCAN left them after a search in PBEsol, and corrected for its size", "program": "VASP 6.6.1, with our DFT code for the band gap and the permittivities, and pydefect 0.10.1 for the correction", "known_error": "This sort of defect wasn't checked systematically, but donors' levels deeper than 0.1 eV were 0.3 eV from measured ones on average, and anion vacancies' 0.5 eV; it binds localised holes less deeply than our study in r²SCAN, by up to 2 eV in the widest gaps."}, "notes": ["Charges from +1 to −1 were calculated, in a supercell of 84 atoms whose images lie 10.5 Å apart. There, at one mean-value k-point, away from Γ, VASP relaxed nine defect structures with PBEsol, and then, with r²SCAN, the best at each charge that the defect held. A relaxation stops, often at its first step in the second functional, once it is predicted to gain under 4 meV more in the first or 8 meV in the second, and that gain is counted. One that runs out of steps may have up to 50 meV left. The size correction (after Kumagai and Oba) uses a static permittivity of 7.8 to 16.6 by axis. Of two sites it is on the one that is lowest at a charge of −1, by 0.07 eV in PBEsol. Its other charges were started only there, and on another site its levels may differ.", "Only the nearest neighbours are listed, so longer bonds may be left out.", "The remaining notes are on the crystal's structure and ground state.", "The gap in r²SCAN is typically 20 to 30% too narrow, by our tests."], "caution": "Some of these results are doubtful; see the notes after them.", "structure": {"cell": {"a": 6.948, "b": 11.802, "c": 5.835, "beta": 110.27}, "sites": [["Ge", "4e", 0.0034, 0.1766, 0.4376], ["As", "4e", 0.2713, 0.5867, 0.7144], ["As", "4e", 0.3775, 0.1403, -0.0005], ["O", "4e", 0.1661, 0.703, 0.5212], ["O", "4e", 0.1737, 0.2269, 0.8097], ["O", "4e", 0.2173, 0.0172, 0.972], ["O", "4e", 0.4613, 0.1056, 0.7471]], "relaxed_in": "r²SCAN", "starting_structure": "a guess, made by putting other elements into another crystal's structure, and relaxing or resizing it with learned potentials"}, "values": {"host_band_gap_eV": 3.98, "stable_charges": [0, -1], "further_charges_may_be_stable": true, "transition_levels": [{"charges": "0/-1", "above_valence_band_eV": 0.78, "below_conduction_band_eV": 3.21}]}, "ground_state": {"method": "r²SCAN", "program": "our DFT code", "energy_above_hull_meV_per_atom": 147, "magnetic_order": "none"}, "notes_on_the_results": {"notes": ["VASP then ran HSE06 on three of the defect's structures and on the perfect cell, with the atoms held. Those are the states that were stable in r²SCAN or might become so, and the hybrid hasn't tested any other charge. The valence-band top is the perfect cell's highest level, moved by r²SCAN's step from its k-point to the true top, and the gap of 4.0 eV is HSE06's by our DFT code.", "As the Fermi level rises through the gap, the defect's charge seems to go from 0 to −1. (0/−1) lies 0.78 eV above the valence-band top and 3.21 eV below the conduction-band bottom. No positive state was found to be stable in the gap (but no starting structure put a second hole into the first one's distortion).", "Counting from the valence-band top, the study from r²SCAN's energies, in the same gap, has (0/−1) at 1.16 eV. That study's energy at a charge of 0 isn't plain r²SCAN's, whose self-interaction tends to spread a carrier. The trapped hole's energy is taken from its orbital, as calculated in the same structure without that carrier.", "At a charge of −1, it has 3 O at 1.92 Å, where As had 3 O at 1.77 to 1.81 Å. At a charge of 0, with one unpaired electron and 44% of the atoms' spin on one Ge, it has 3 O at 1.80 to 1.83 Å, where As had 3 O at 1.77 to 1.81 Å.", "With self-interaction taken out, the study in r²SCAN traps a hole 1.16 eV from the valence-band top, at a charge of 0. Methods can differ by half an eV or more on such a carrier, even on one structure.", "The study in r²SCAN has these doubts, which the hybrid hasn't tested. A separate search, for the crystal's doping limits, found this defect lower, with a formation energy at the valence-band top of 0.47 eV at a charge of +1, though perhaps on another site. So a stable charge or a level may be missing or wrong here.", "HSE06 often makes so wide a gap too narrow, by a few tenths of an eV or, in the widest, by over 2 eV, so levels may lie further from one edge or both than is given, and one just inside the true gap may be missed."]}, "run_times": {"this_property": ["Our DFT code, r²SCAN single point (28 atoms, 24 k-points): 35 s on 4 vCPUs (Intel Xeon).", "Our DFT code, HSE06 single point with band energies (28 atoms, 12 k-points, bands at 4 k-points): 1.8 min on 16 vCPUs (AMD EPYC).", "Our DFT code, r²SCAN single point with band energies (28 atoms, 48 k-points, bands at 4 k-points): 14 s on 16 vCPUs (Intel Xeon).", "Our DFT code, r²SCAN DFPT Γ-point phonons, permittivity and Born charges with their ground state (28 atoms, 24 k-points, further k-points of its own for the field's response): 50 s on 16 vCPUs (AMD EPYC).", "pydefect, finite-size charge corrections, 18 runs: 2 to 4 s each on 4 vCPUs, summing to 45 s.", "Its runs, timed or not, include those on the perfect crystal, and the semilocal search for the defect's structures."]}}